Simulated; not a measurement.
{"formula": "Yb5Ru2O12", "space_group": "C2/m", "property": "effective masses", "method": {"name": "r²SCAN without spin–orbit coupling or phonons, as the bare bands' conductivity masses, averaged over each edge's carriers at 300 K", "program": "The DFT code and BoltzTraP2 26.3.1"}, "notes": ["A carrier's mass is the harmonic mean over directions.", "The distance to the next band is the least at one k-point, among the states within 0.1 eV of the edge.", "A density-of-states mass is that of one band with both spins which would hold as many carriers.", "Spin–orbit coupling on its heavy atoms can change the masses markedly.", "The moments are held in their order, which a real crystal may have lost at 300 K. Another order, even of nearly the same energy, can halve or double a heavy mass.", "Values are capped at 50 mₑ. A heavier mass is only rough, and the interpolation's noise can make it far too light.", "Coordinates of k are in the reciprocal axes of the conventional cell.", "The remaining notes are on the crystal's structure and ground state.", "r²SCAN binds trivalent Yb too weakly, by about 0.6 eV for each Yb atom beyond its usual error, and divalent YbCl₂ by 0.4, in our tests against measurement. It also puts Yb's filled 4f levels too high, which narrows the gap of a compound of divalent Yb or closes it.", "Beside the open 4f shell of trivalent Ce, Eu or Yb, the gap in r²SCAN usually opens at the 4f levels, and was 4 to 8 times too narrow in our tests on five oxides.", "The magnetic orders were compared without spin–orbit coupling, which is strong on Ru, and can change which is lowest.", "r²SCAN can choose the wrong magnetic order, or give one to a crystal that really has none."], "caution": "Some of these results are doubtful; see the notes after them.", "structure": {"cell": {"a": 12.145, "b": 5.702, "c": 7.242, "beta": 107.61}, "sites": [["Yb", "2a", 0, 0, 0], ["Yb", "4i", 0.3029, 0, 0.1395], ["Yb", "4i", 0.3115, 0, 0.6731], ["Ru", "4h", 0, 0.2357, 0.5], ["O", "4i", 0.0005, 0, 0.304], ["O", "4i", 0.4992, 0, 0.3128], ["O", "8j", 0.1532, 0.2508, 0.0736], ["O", "8j", 0.1654, 0.2598, 0.5841]], "relaxed_in": "r²SCAN", "starting_structure": "a guess, made by putting other elements into another crystal's structure, and relaxing or resizing it with learned potentials"}, "values": {"electron_mass_mₑ": "over 50", "electron_masses_by_direction_mₑ": {"at 27° from the normal to the ab plane": 43, "along b": "over 50", "along [10−1]": "over 50"}, "electron_density_of_states_mass_mₑ": 20, "effective_density_of_conduction_states_at_300_K_per_cm3": 2.2e+21, "conduction_bottom_at": "Γ", "distance_to_the_next_conduction_band_of_its_spin_eV": 0.0, "distance_to_the_conduction_bottom_of_the_other_spin_eV": 0.32, "hole_mass_mₑ": 3.5, "hole_masses_by_direction_mₑ": {"along b": 1.8, "along c": 3.7, "normal to the bc plane": 20}, "hole_density_of_states_mass_mₑ": 6.8, "effective_density_of_valence_states_at_300_K_per_cm3": 4.5e+20, "valence_top_at": "zone-boundary point k = (0.5, 0.5, −0.5)", "distance_to_the_next_valence_band_of_its_spin_eV": 0.0, "distance_to_the_valence_top_of_the_other_spin_eV": 0.02}, "ground_state": {"method": "r²SCAN", "program": "dft", "energy_above_hull_meV_per_atom": 0, "magnetic_order": "ferrimagnetic"}, "notes_on_the_results": {"notes": ["Electrons, whose edge lies at Γ: 42.9 mₑ at 27° from the normal to the ab plane, 79 along b and 84 along [10−1], with a harmonic mean of 63. Their density-of-states mass, that of one band with both spins which would hold as many carriers as all their valleys do, is 19.6 mₑ. At the edge's own wavevector, the next band of its spin lies 0.12 eV higher. Among the states within 0.1 eV of the edge, that vertical distance falls to zero. The other spin's edge lies about 0.32 eV higher.", "HSE06 puts the conduction bottom at zone-boundary point k = (1, 0, −0.5), so the electrons' masses may differ from these.", "The gap of these bands, 0.43 eV, is well under HSE06's, 1.80, but HSE06 can overstate the gaps of such compounds, so either may be the nearer.", "The real crystal may be a metal, without these band edges."], "on_the_method": {"known_error": "We have no test on magnets or on bands as narrow as its electrons' and holes', whose masses depend strongly on the functional, and whose real carriers often hop as small polarons."}}, "run_times": {"this_property": ["r²SCAN single point with band energies, 7 runs (19 atoms, 400 k-points, spin-polarised): from 91 s (bands at 160 k-points) to 2.5 min (bands at 271 k-points) on 16 vCPUs (Intel Xeon), summing to 13 min.", "BoltzTraP2, band interpolation and Boltzmann transport (19 atoms, 13 bands, 601 irreducible k-points): 13 s on 4 vCPUs (AMD EPYC).", "Together these used 3.6 vCPU-hours."]}}